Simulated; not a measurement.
{"formula": "BiCuO(AsO4)", "space_group": "P-1", "property": "orbital make-up of the electronic states", "method": {"name": "r²SCAN+U (U = 3 eV on Cu), with Löwdin's projections of the states", "program": "our DFT code", "known_error": "In our tests on eleven compounds of Cr to Ni, VASP's U, which acts on other orbitals than our DFT code's, gave the d states 1 to 9 points more of the valence edge, in one made the lowest empty state another band's, and moved the d states' centre up by up to 0.4 eV and the anion's p down by up to 0.6 in the five where those were compared, while another choice of orbitals often changes a share by 10 to 60% of itself."}, "notes": ["Our DFT code projects the states on free atoms' orbitals, made orthogonal by Löwdin's method, and our own script averages over energy, so counts and shares are approximate.", "A shell's centre is the mean energy of the middle 80% of its filled states, over all its element's atoms, and its marks are the means around their 10% and 90% points. Its count includes its share of the bonds, so a formally empty shell has one too.", "What a shell has below the lowest energy that is counted, as in the 2s bands of N, O and F, is left out, so its count can be short.", "Energies are from the valence-band top, and states are counted down to −12 eV, or −17 for Bi 6s and As 4s. A shell may have gaps between its marks, so its centre is a mean and needn't be a level. Weight in a distant band can pull a mark far out, and the centre too.", "The U lowers the filled states of the shell that it acts on and raises the empty ones, so these figures depend on its size.", "The shares of the highest filled and the lowest empty state are means over any states that are degenerate with them. Those within 0.3 eV can differ, since a flatter band nearby can outweigh that state.", "The rest of the states lies in shells that aren't named, such as most elements' outer s, or in no orbital, as between the atoms. Most metals' empty p shells aren't projected on, so their neighbours' counts and shares take in part of that weight.", "These states are calculated without spin–orbit coupling, which would split Bi 6p.", "The remaining notes are on the crystal's structure and ground state.", "In our tests on ten oxides and oxychlorides of divalent Cu, the gap in r²SCAN with a U missed measured ones by 0.4 eV on average, and was from 1.0 too narrow to 0.4 too wide.", "r²SCAN+U can choose the wrong magnetic order, or give one to a crystal that really has none.", "Where Cu is beyond divalent, the gap and the moments can be false: r²SCAN with a U gave both to LaCuO₃, whose films are paramagnetic metals (Wang et al., arXiv:2504.07369, 2025)."], "caution": "The crystal's structure or ground state is in some doubt; see the notes after the results.", "values": {"filled_shells": {"Bi 6s": {"electrons_per_atom": 1.7, "centre_eV": -8.12, "lower_mark_eV": -10.3, "upper_mark_eV": -1.3}, "Bi 6p": {"electrons_per_atom": 1.4, "centre_eV": -3.5, "lower_mark_eV": -6.3, "upper_mark_eV": -0.9}, "Cu 3d": {"electrons_per_atom": 9.2, "centre_eV": -2.98, "lower_mark_eV": -5.2, "upper_mark_eV": -0.9}, "As 4s": {"electrons_per_atom": 0.5, "centre_eV": -8.69, "lower_mark_eV": -10.1, "upper_mark_eV": -6.4}, "As 4p": {"electrons_per_atom": 1.2, "centre_eV": -4.9, "lower_mark_eV": -6.1, "upper_mark_eV": -2.4}, "O 2p": {"electrons_per_atom": 5.0, "centre_eV": -2.71, "lower_mark_eV": -6.3, "upper_mark_eV": -0.7}}, "shares_within_0.3_eV_of_the_valence_band_top_percent": {"O 2p": 71, "Cu 3d": 19, "Bi 6s": 4, "Bi 6p": 3, "the rest": 3}, "shares_within_0.3_eV_of_the_conduction_band_bottom_percent": {"Cu 3d": 67, "O 2p": 24, "Bi 6p": 3, "As 4p": 1, "the rest": 5}, "shares_of_the_highest_filled_state_percent": {"O 2p": 71, "Cu 3d": 14, "Bi 6s": 9, "Bi 6p": 5, "the rest": 2}, "shares_of_the_lowest_empty_state_percent": {"Cu 3d": 66, "O 2p": 21, "Bi 6p": 5, "As 4s": 1, "the rest": 6}}, "structure": {"cell": {"a": 5.152, "b": 6.83, "c": 7.315, "alpha": 112.89, "beta": 98.22, "gamma": 105.72}, "sites": [["Bi", "2i", 0.0992, 0.0312, 0.2614], ["Cu", "2i", 0.3337, 0.7443, 0.8789], ["As", "2i", 0.3447, 0.6072, 0.3072], ["O", "2i", 0.0782, 0.3722, 0.2694], ["O", "2i", 0.2286, 0.7216, 0.1599], ["O", "2i", 0.2744, 0.0419, 0.0171], ["O", "2i", 0.3697, 0.4479, 0.7483], ["O", "2i", 0.438, 0.7953, 0.5616]], "relaxed_in": "r²SCAN+U (U = 3 eV on Cu)", "starting_structure": "a calculated one from the Open Quantum Materials Database"}, "ground_state": {"method": "r²SCAN+U", "program": "our DFT code", "energy_above_hull_meV_per_atom": 22, "magnetic_order": "antiferromagnetic"}, "notes_on_the_results": {"notes": ["The remaining notes are on the crystal's structure and ground state.", "The electrons with a U may settle in several states, and this is the lowest that a search found in this cell."]}, "run_times": {"this_property": ["Our DFT code, r²SCAN+U single point with density of states (16 atoms, 120 k-points, 1,080-point k-mesh for the density of states, spin-polarised): 4.7 min on 16 vCPUs (AMD EPYC)."]}}